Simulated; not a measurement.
{"formula": "GeSe", "space_group": "Pnma", "property": "point defect", "of": {"defect": "N on Se's site"}, "method": {"name": "HSE06 supercell at one k-point, with the atoms relaxed from where r²SCAN+rVV10 left them after a search in PBEsol, and corrected for its size", "program": "VASP 6.6.1, with our DFT code for the band gap and the permittivities, and pydefect 0.10.1 for the correction", "known_error": "Only two deep acceptors' levels were checked, which were 0.06 and 0.13 eV deeper than measured; those tests had no relaxation in the hybrid."}, "notes": ["Charges from +1 to −1 were calculated, in a supercell of 48 atoms whose images lie 9.9 Å apart. There, at one mean-value k-point, away from Γ, VASP relaxed 15 defect structures with PBEsol, and then, with r²SCAN+rVV10, the best at each charge that the defect held. A relaxation stops, often at its first step in the second functional, once it is predicted to gain under 4 meV more in the first or 8 meV in the second, and that gain is counted. One that runs out of steps may have up to 50 meV left. The size correction (after Kumagai and Oba) uses a static permittivity of 17 to 22 by axis.", "Only the nearest neighbours are listed, so longer bonds may be left out.", "The remaining notes are on the crystal's structure and ground state.", "A real form can lie above another if it is made at high pressure or temperature. DFT can also misrank two forms, as r²SCAN puts rutile above anatase, and hcp Co above bcc."], "caution": "Some of these results are doubtful; see the notes after them.", "values": {"host_band_gap_eV": 1.37, "stable_charges": [1, 0, -1], "transition_levels": [{"charges": "+1/0", "above_valence_band_eV": 0.12, "below_conduction_band_eV": 1.25}, {"charges": "0/-1", "above_valence_band_eV": 0.2, "below_conduction_band_eV": 1.17}], "capture_of_a_carrier": {"charge_before": 0, "captures": "electron", "zero_phonon_line_eV": 1.17, "relaxation_energy_eV": 0.35, "mean_phonon_energy_meV": 36, "huang_rhys_factor": 9.7, "classical_barrier_to_nonradiative_capture_eV": 0.49, "emission_peak_if_radiative_eV": 0.82, "emission_width_at_300_K_eV": 0.34}}, "structure": {"cell": {"a": 10.957, "b": 3.798, "c": 4.547}, "sites": [["Ge", "4c", 0.1242, 0.25, 0.1164], ["Se", "4c", 0.3518, 0.25, 0.9896]], "relaxed_in": "r²SCAN+rVV10", "starting_structure": "a measured one from the Crystallography Open Database"}, "ground_state": {"method": "r²SCAN+rVV10", "program": "our DFT code", "energy_above_hull_meV_per_atom": 29, "magnetic_order": "none"}, "notes_on_the_results": {"notes": ["VASP then relaxed the perfect cell and four of the defect's structures in HSE06, on the same lattice but without dispersion forces. The perfect cell's atoms moved by up to 0.01 Å, which gained 0.02 eV, and the defect's structures were given the same moves beforehand. The valence-band top is the perfect cell's highest level, moved by r²SCAN's step from its k-point to the true top. The gap of 1.37 eV is HSE06's by our DFT code on r²SCAN's structure, plus the 0.01 eV by which relaxing widened it at the cell's k-point.", "With r²SCAN+rVV10, VASP also ran the states that are stable or nearly so in a larger supercell, of 96 atoms whose images lie 14.2 Å apart, but at a charge of +1, a carrier that was held in the first cell didn't stay localised there. So they all keep the first cell's energies, of which that state's is less sure than usual.", "As the Fermi level rises through the gap, the defect's charge goes from +1 to 0, then −1. (+1/0) lies 0.12 eV above the valence-band top and 1.25 eV below the conduction-band bottom. (0/−1) lies 0.20 eV above the valence-band top and 1.17 eV below the conduction-band bottom.", "Counting from the valence-band top, the study from r²SCAN+rVV10's energies, in HSE06's gap of 1.36 eV on r²SCAN's structure, has (0/−1) at 0.18 eV.", "At a charge of −1, it has 3 Ge at 1.91 to 1.94 Å, where Se had 3 Ge at 2.55 Å, and lies 0.5 Å off the site. At a charge of 0, with one unpaired electron and 44% of the atoms' spin on one Ge and one N, it has 3 Ge at 1.87 to 1.96 Å, where Se had 3 Ge at 2.55 Å, and lies 0.5 Å off the site. At a charge of +1, it has 3 Ge at 1.78 to 2.01 Å, where Se had 3 Ge at 2.55 Å, and lies 0.5 Å off the site, and one Ge atom has moved 1.1 Å towards the defect's site.", "The defect's own relaxation in HSE06 gained 0.21 eV at +1, 0.01 eV at 0 and 0.01 eV at −1.", "At a charge of 0 the defect can capture an electron from the conduction-band bottom, which frees 1.17 eV. The atoms then move, by 3.9 amu^½ Å in mass-weighted distance, and give 0.35 eV to phonons, so the emission peaks at 0.82 eV. Of that relaxation, 0.06 eV is the correction for the cell's size, mostly for the ions' polarisation beyond it. The motion and its forces are only those within the cell. By the forces that set off that motion, the phonons' mean energy is 36 meV, and so the Huang–Rhys factor is 9.7. That makes the band 0.26 eV wide at half its height in the cold, and 0.34 eV at 300 K. The two states' parabolas cross 0.49 eV up, which is the classical barrier to capture without light. Any error in HSE06's gap passes into these energies. Stiff modes rule the phonons' mean energy, so the Huang–Rhys factor is a lower bound. In our one test, HSE06 put the emission of C in GaN 0.6 eV too low.", "At a charge of +1 at least one starting structure didn't settle, or rearranged the whole cell, and is left out.", "The charge 0 is stable by only 0.04 eV, which is within this method's error, so it may not be stable at all.", "The remaining notes are on the crystal's structure and ground state.", "The crystal lies 29 meV per atom above another structure of this formula, one from Alexandria in space group R-3m.", "At its size, the gap in r²SCAN+rVV10 is typically 20 to 40% too narrow, by our tests, and can be under half the real one."]}, "run_times": {"this_property": ["Our DFT code, r²SCAN single point, 2 runs (8 atoms): 8 s (60 k-points) and 13 s (210 k-points) on 4 vCPUs (AMD EPYC).", "Our DFT code, r²SCAN single point with band energies, 3 runs (8 atoms): from 5 s (120 k-points, bands at 4 k-points) to 14 s (60 k-points, bands at 84 k-points) on 4 vCPUs (AMD EPYC), summing to 28 s.", "Our DFT code, HSE06 single point with band energies (8 atoms, 108 k-points, bands at 6 k-points): 1.9 min on 16 vCPUs (AMD EPYC).", "Our DFT code, r²SCAN DFPT Γ-point phonons, permittivity and Born charges with their ground state (8 atoms, 120 k-points, 576-point k-mesh for the density and further k-points of its own for the field's response): 93 s on 16 vCPUs (AMD EPYC).", "pydefect, finite-size charge corrections, 26 runs: 2 to 4 s each on 4 vCPUs, summing to 69 s.", "Its runs, timed or not, include those on the perfect crystal, and the semilocal search for the defect's structures."]}}